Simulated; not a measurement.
{"formula": "C6H8Br2Cl4N4Pd", "space_group": "C2/c", "property": "band gap", "method": {"name": "HSE06, without phonons or spin–orbit coupling, but for the values that name the coupling", "program": "dft", "known_error": ""}, "notes": ["If this gap lies between the filled and the empty d levels of Pd, excitations within that shell can absorb light far below it.", "Coordinates of k are in the reciprocal axes of the conventional cell."], "structure": {"cell": {"a": 16.209, "b": 7.189, "c": 14.146, "beta": 115.74}, "sites": [["Pd", "4c", 0.25, 0.25, 0], ["C", "8f", 0.0155, 0.1978, 0.5727], ["C", "8f", 0.03, 0.2682, 0.4918], ["C", "8f", 0.1615, 0.2753, 0.6326], ["N", "8f", 0.0989, 0.2039, 0.6589], ["N", "8f", 0.1209, 0.3153, 0.5307], ["H", "8f", 0.0456, 0.1459, 0.9239], ["H", "8f", 0.1131, 0.1599, 0.7335], ["H", "8f", 0.1519, 0.3719, 0.4874], ["H", "8f", 0.2326, 0.2985, 0.684], ["Br", "8f", 0.0505, 0.3028, 0.1478], ["Cl", "8f", 0.1677, 0.0179, 0.8831], ["Cl", "8f", 0.1799, 0.4735, 0.873]], "relaxed_in": "r²SCAN+rVV10", "starting_structure": "a measured one from the Crystallography Open Database"}, "values": {"band_gap_eV": 3.29, "gap_type": "indirect", "valence_top_at": "zone-boundary point k = (1, 0, 0)", "conduction_bottom_at": "zone-boundary point k = (0.5, 0.5, −0.5)", "least_direct_gap_eV": 3.37, "least_direct_gap_at": "zone-boundary point k = (0.5, 0.5, −0.5)", "band_gap_with_spin_orbit_eV": 3.24}, "ground_state": {"method": "r²SCAN+rVV10", "program": "dft", "energy_above_hull_meV_per_atom": 184, "band_gap_eV": 2.03, "magnetic_order": "none"}, "notes_on_the_results": {"notes": ["The gap with spin–orbit coupling is HSE06's, less the 0.05 eV that the coupling takes from the gap in r²SCAN on this structure."]}, "run_times": {"this_property": ["HSE06 single point with band energies (50 atoms, 15 k-points, bands at 5 k-points): 32 s on 32 vCPUs (Intel Xeon).", "r²SCAN single point, 2 runs (50 atoms): 7 s (15 k-points) and 17 s (64 k-points) on 16 vCPUs (AMD EPYC).", "r²SCAN single point with band energies, 2 runs (50 atoms, 15 k-points): 19 s (bands at 41 k-points) and 24 s (bands at 61 k-points) on 16 vCPUs (AMD EPYC).", "r²SCAN+SOC single point with band energies (50 atoms, 15 k-points, with a search for the band edges over many further k-points): 35 s on 16 vCPUs (AMD EPYC).", "Together these used 44 vCPU-minutes.", "Of these, the runs added for a study of the band edges with spin–orbit coupling (methods run: r²SCAN, r²SCAN+SOC) used 27 vCPU-minutes.", "A calculation may also rest on runs that weren't added for it."]}}